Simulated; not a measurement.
{"formula": "SrPd3In2", "space_group": "P6/mmm", "property": "optical response and colour of a metal", "method": {"name": "r²SCAN", "program": "dft", "known_error": "In our tests on 21 metals, its reflectance near 633 nm missed the measured one by 4 percentage points in the median, but by 19 to 28 in copper, TiN and AuAl₂, and in an earlier test by 38 in VN."}, "notes": ["The spectrum is that of independent particles, without local fields or spin–orbit coupling. The free electrons' damping isn't calculated, but taken as 0.1 eV. The transitions between bands are smeared by 0.1 eV, and their lifetimes, which would smooth peaks and dips, are left out.", "A reflectance is a flat surface's at normal incidence, and the colour is that of its mirror reflection in daylight. They and ε are means over polarisations. The film is free-standing and has that mean ε, and the sunlight is AM1.5G. The sphere is far smaller than the wavelength, and a value for a range is a mean over photon energy. The dip is the lowest clear local minimum from 390 to 750 nm, and its place is only rough.", "The lowest plasmon is taken as the first energy at which ε₁ rises through zero with an ε₂ under 2, or under 5 if that zero is sharp. The strongest peak of energy loss can lie far higher."], "caution": "The crystal's structure or ground state is in some doubt; see the notes after the results.", "structure": {"cell": {"a": 5.865, "c": 4.257}, "sites": [["Sr", "1a", 0, 0, 0], ["Pd", "3g", 0.5, 0, 0.5], ["In", "2c", "1/3", "2/3", 0]], "relaxed_in": "r²SCAN", "starting_structure": "a calculated one from the Open Quantum Materials Database"}, "values": {"unscreened_plasma_energy_of_free_electrons_eV": 4.9, "least_unscreened_plasma_energy_over_polarisations_eV": 2.6, "polarisation_of_plasmon_and_onset": "along c", "lowest_plasmon_eV": 7.5, "interband_onset_eV": null, "reflectance_percent": {"450 nm": 47, "550 nm": 61, "633 nm": 65, "650 nm": 64}, "permittivity_at_633_nm": {"ε1": -9.8, "ε2": 13}, "dip_in_reflectance": {"wavelength_nm": 400, "reflectance_percent": 37}, "interband_ε2": {"0.5 eV": 36, "0.75 eV": 27, "1 eV": 28, "1.25 eV": 31, "1.5 eV": 22, "2 eV": 12, "3 eV": 6.4, "5 eV": 4.5}, "plasmonic_quality_−ε1/ε2_at_633_nm": 0.75, "colour_CIELAB": {"L*": 83, "a*": -2, "b*": 13, "C*": 13}, "sunlight_absorbed_by_an_opaque_piece_percent": 38, "daylight_through_a_10_nm_film_percent": 41, "width_of_hyperbolic_range_eV": 0.0, "absorption_of_a_small_sphere_in_water_um2_per_um3": {"400 to 700 nm": 26, "700 to 1350 nm": 5.0}, "mean_interband_ε2_from_800_to_2500_nm": 28}, "ground_state": {"method": "r²SCAN", "program": "dft", "energy_above_hull_meV_per_atom": 20, "magnetic_order": "none"}, "notes_on_the_results": {"notes": ["The free electrons' plasma energy is 4.90 eV (2.6 across c and 7.6 along c). The plasmon is given for light polarised along c, where the crystal conducts best. With the transitions between bands, the lowest plasmon lies at 7.50 eV, where that polarisation's ε₁ rises through zero and ε₂, with the free electrons' part, is 1.9. By axis, the lowest plasmons are: none under 8 eV (a zero at 0.67 eV is too damped) across c and 7.50 eV along c.", "Up to 8 eV, the mean ε₂ of the transitions between bands has a local peak of 9.2 at 3.6 eV. For light polarised along c, the ε₂ of the transitions between bands is already over 1 at 0.3 eV, the lowest energy that is looked at, so no onset is given. A clear window, in which it stays under 1 just above the plasmon, is looked for only where the plasmon lies under 5 eV.", "At 633 nm, by axis, ε is −3.7 + 15i across c and −22 + 9.7i along c. Depending on the polarisation, it reflects 54% across c and 85% along c, a contrast of 31 points.", "Between 0.5 and 5 eV, a small sphere of it in water absorbs with its most prominent peak at 2.89 eV, where its cross-section for each volume is 48 μm² per μm³ and ε is −3.9 + 3.6i for the polarisation that absorbs most. By 5 eV that cross-section has risen further, to 91. The sphere's plasmon needs ε₁ near −3.5 and a small ε₂.", "From 2.65 eV to 3.63 eV, ε₁ is negative for one polarisation and positive for another, and that is the widest of several such stretches. But to count as hyperbolic it has to be larger in size than ε₂ in both, and no such range is 0.05 eV wide. Within that stretch it comes nearest at 3.40 eV, where ε is 2.8 + 9.1i across c and −3.6 + 5.6i along c.", "The remaining notes are on the crystal's structure and ground state.", "The crystal lies 20 meV per atom above another structure of this formula, one from our own calculations in space group P6mm."]}, "run_times": {"this_property": ["r²SCAN single point with independent-particle optics (6 atoms, 640 k-points, 103 bands, k·p interpolation between the k-points): 57 s on 4 vCPUs (AMD EPYC)."]}}